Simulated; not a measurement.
{"formula": "Ac2(CN2)NI", "space_group": "Cmmm", "property": "spin–orbit splittings at the band edges", "method": {"name": "r²SCAN with spin–orbit coupling", "program": "dft", "known_error": "In our tests on 11 semiconductors with no atom heavier than tellurium, r²SCAN's split-off energies were typically 5% under the measured ones (in Carrier and Wei, arXiv:cond-mat/0403409), while its gaps are usually too narrow, and its spin splittings have had only one test against measurement (Sakano et al., arXiv:1205.3005)."}, "notes": ["The bands, and so the gap, were made self-consistent with spin–orbit coupling, with no atom moved.", "The crystal has an inversion, which with time reversal keeps every level twofold, so no band's spins are split.", "Coordinates of k are in the reciprocal axes of the conventional cell.", "The remaining notes are on the crystal's structure and ground state.", "The gap in r²SCAN is typically 20 to 30% too narrow, by our tests."], "values": {"r²SCAN_gap_without_the_coupling_eV": 1.74, "r²SCAN_gap_with_the_coupling_eV": 1.73, "valence_top_at": "zone-boundary point k = (0, 0, 0.5)", "conduction_bottom_at": "zone-boundary point k = (0, 1, 0)", "valence_spin_splitting_meV": 0, "valence_spin_splitting_coefficient_α_eV_Å": 0, "conduction_spin_splitting_meV": 0, "conduction_spin_splitting_coefficient_α_eV_Å": 0}, "structure": {"cell": {"a": 10.151, "b": 14.368, "c": 4.165}, "sites": [["Ac", "4g", 0.2213, 0, 0], ["Ac", "4j", 0, 0.3641, 0.5], ["C", "4e", 0.25, 0.25, 0], ["N", "4h", 0.3488, 0, 0.5], ["N", "8p", 0.1776, 0.319, 0], ["I", "4j", 0, 0.1283, 0.5]], "relaxed_in": "r²SCAN", "starting_structure": "a guess, made by putting other elements into a structure that a learned potential had relaxed, and scaling its cell"}, "ground_state": {"method": "r²SCAN", "program": "dft", "energy_above_hull_meV_per_atom": 0, "magnetic_order": "none"}, "notes_on_the_results": {"notes": ["Without the coupling, neither edge is a threefold level that lies clear of the other bands, so no split-off energy is given."]}, "run_times": {"this_property": ["r²SCAN+SOC single point with band energies (14 atoms, 32 k-points, with a search for the band edges over many further k-points): 7.4 min on 16 vCPUs (Intel Xeon)."]}}